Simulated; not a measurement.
{"formula": "ScCo6Ge4", "space_group": "P-6m2", "property": "relaxed structure and formation energy", "method": {"name": "r²SCAN", "program": "dft", "known_error": "On magnetic metals in our tests, it missed measured formation enthalpies by 0.08 eV per atom and volumes by 2% on average. Its competing phases and elements may have used any of our builds. Put on one zero, their energies agreed within 0.13 meV per atom in nine of ten, but about one magnetic run in fifty ended in another state."}, "notes": ["A learned potential took the relaxation's first steps, and DFT finished it. No distortion of lower symmetry was looked for, except any that an order of spins or orbitals brings, so the crystal may be unstable against one.", "The hull is built from a list of measured and predicted phases of these elements, in the same method. Most of those were relaxed by a learned potential and then loosely by DFT, which in a few left the potential's cell as it was.", "In our tests the cohesive energies of 22 transition metals missed by 0.4 eV per atom on average, and a compound carries its elements' errors in proportion.", "The states at the Fermi level are averaged over about 0.1 eV.", "A label such as Co1 counts that element's sites, in the structure's order.", "The formation energy is relative to hcp Sc (ferromagnetic in r²SCAN, unlike the real metal; the moments lower that metal by about 40 meV per Sc atom), ferromagnetic fcc Co (lower in r²SCAN than its usual form) and diamond Ge.", "Our list of phases has no other structure of this formula, so none was compared.", "r²SCAN puts the magnetic metals Cr, Fe and Co too low in energy beside many of their compounds, so one that has been made can seem unstable, most of all where that element is among its competing phases. In our tests, the formation energies of CoSb, Co₂P, Zr₂Co, HfCo₂, FeGe, FeSi and Cr₃Si lay about 0.1 to 0.2 eV per atom above measured ones, but those of Pt's alloys with Cr or Fe (CrPt₃, FePt, FePt₃ and Fe₃Pt) lay about as far below.", "r²SCAN can give a metal moments that are too large, or that the real one lacks, and can choose the wrong order."], "caution": "Some of these results are doubtful; see the notes after them.", "structure": {"cell": {"a": 6.706, "c": 3.645}, "sites": [["Sc", "1a", 0, 0, 0], ["Co", "3j", 0.5375, 0.4625, 0], ["Co", "3k", 0.206, 0.794, 0.5], ["Ge", "1c", "1/3", "2/3", 0], ["Ge", "3k", 0.8106, 0.1894, 0.5]], "relaxed_in": "r²SCAN", "before_relaxation": {"source": "a calculated one, made by putting other elements into a structure from the Materials Project or the Crystallography Open Database and relaxing it with the learned potential PET-OMat", "space_group": "P-6m2", "cell": {"a": 6.766, "c": 3.628}, "sites": [["Sc", "1a", 0, 0, 0], ["Co", "3j", 0.5354, 0.4646, 0], ["Co", "3k", 0.2038, 0.7962, 0.5], ["Ge", "1c", "1/3", "2/3", 0], ["Ge", "3k", 0.8086, 0.1914, 0.5]]}}, "values": {"formation_energy_eV_per_atom": -0.206, "energy_above_hull_meV_per_atom": 49, "cohesive_energy_eV_per_atom": 4.56, "band_gap_eV": 0.0, "states_at_fermi_level_per_eV_per_atom": 0.58, "unenhanced_sommerfeld_coefficient_mJ_per_K2_per_mol_of_atoms": 1.36, "density_g_per_cm3": 8.06, "volume_Å3_per_atom": 12.91, "magnetic_order": "antiferromagnetic", "kind_of_order_is_decided_in_this_method": true, "net_moment_μB_per_formula_unit": 0.0, "dimensions_of_bonding": 3, "is_polar": false, "nearest_neighbours_Å": {"Co–Ge": 2.3, "Sc–Ge": 2.86}, "neighbours": {"Sc": "6 Ge at 2.86 Å, 6 Co at 3.01 Å and 2 Sc at 3.65 Å [6 more Co at 3.38 Å]", "Co1": "5 Ge (1 at 2.37 and 4 at 2.42 Å) and 6 Co (2 at 2.60 and 4 at 2.76 Å)", "Co2": "4 Ge (2 at 2.30 and 2 at 2.35 Å), 6 Co (2 at 2.56 and 4 at 2.76 Å) and 2 Sc at 3.01 Å [distorted cuboctahedron]", "Ge1": "9 Co (6 at 2.35 and 3 at 2.37 Å) [tricapped trigonal prism]", "Ge2": "6 Co (2 at 2.30 and 4 at 2.42 Å) and 2 Sc at 2.86 Å"}, "shortest_distances_of_other_pairs_Å": {"Ge–Ge": 2.9}, "lowest_mixture_of_other_formulas": [{"formula": "CoGe", "space_group": "Pnma", "share_of_atoms": 0.455, "formation_energy_eV_per_atom": -0.104, "structure_is_by_analogy": true}, {"formula": "Sc4Co7Ge6", "space_group": "Im-3m", "share_of_atoms": 0.386, "formation_energy_eV_per_atom": -0.536, "structure_is_from": "the Materials Project"}, {"formula": "Co", "share_of_atoms": 0.159}], "energy_above_that_mixture_meV_per_atom": 49}, "notes_on_the_results": {"notes": ["The relaxed crystal is itself among the listed phases, one from Alexandria.", "In its magnetic order, a distortion shifts atoms by up to 0.03 Å, which is averaged out in the structure that is given."]}, "run_times": {"relaxation_and_ground_state": ["r²SCAN single point, 5 runs (11 atoms): from 8 s (396 k-points, light settings) to 33 s (396 k-points, spin-polarised, light settings) on 4 vCPUs (AMD EPYC), summing to 1.9 min.", "r²SCAN single point, 12 runs (spin-polarised): from 16 s (11 atoms, 896 k-points) to 2.3 min (22 atoms, 6×6×6 k-mesh, light settings) on 16 vCPUs (AMD EPYC), summing to 9.5 min.", "r²SCAN relaxation, 2 runs (spin-polarised): 27 s (11 atoms, 360 k-points, 6 steps) and 60 s (22 atoms, 150 k-points, 5 steps) on 16 vCPUs (AMD EPYC).", "r²SCAN single point, 2 runs (11 atoms, 396 k-points, spin-polarised, light settings): 1.7 to 6.1 min each on 16 vCPUs (AMD EPYC).", "r²SCAN single point with band energies (22 atoms, 448 k-points, bands at 167 k-points, spin-polarised): 2.4 min on 16 vCPUs (AMD EPYC).", "Together these used 5.8 vCPU-hours."]}}